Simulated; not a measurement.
{"fragment": "RhCl(CO)2", "formula": "RhC2O2Cl", "covered_by": "H*, 12 in the cell, or 11.9 a nm²", "face": "RhAl(110)", "about": "Part of a network of reactions for the thermal atomic layer deposition of RhAl on itself. The slab was cut from the crystal at rev-vdW-DF2's lattice (a = 2.990 Å), and is 6.4 Å thick, with its lowest 50% of atoms held and Al and Rh outermost. In rev-vdW-DF2 it had the lowest surface energy of 8 endings of 5 low-index faces that aren't polar, each in its smallest cell, at chemical potentials midway between those of the film's equilibria with its two neighbouring solids. In rev-vdW-DF2's tests of this slab with Cl, CO and an adatom, a finer k-mesh than the energies' moved an energy of adsorption by up to 0.04 eV (2.3%), a wider cell (where the site was the same) by 0.009 eV (0.5%), and more held layers by 0.06 eV (3.7%), where the percentages are of those energies' mean size.", "method": "Plane-wave PAW DFT in our DFT code. rev-vdW-DF2 made the structures and vibrations, from starts that learned potentials proposed, and r²SCAN+rVV10, optB88-vdW and RPBE are single points on those structures. optB88-vdW is close kin to rev-vdW-DF2, so their agreement shows little. RPBE has no dispersion, so it binds large fragments too weakly, to the slab and to each other. A star marks what is adsorbed. Energies are electronic, with no zero-point energy unless they say so. PET-MAD ran with D3 dispersion. The slab is Al32Rh32, with its lowest 32 atoms held, in a cell of 1.01 nm² by 22.5 Å, with a dipole correction. Its k-mesh is 2×2 shifted for structures and 3×3 for energies, which are extrapolated from a Gaussian smearing of 0.2 eV. Each energy had a search for lower electronic states. rev-vdW-DF2's also tested for a magnet, and the other methods have spin only where it found one. In a bond or a structure the slab's atoms are marked (s) and the layer's (l), and z is from the slab's highest atom under the layer alone. Atoms count as bonded within 1.22 times the sum of their covalent radii plus 0.1 Å, and hollows of different stacking aren't told apart. Wavenumbers are with the slab held still, so by the reduced mass the stretch of a bond to one of its atoms is too low, by up to about half where that atom is much the lighter. The layer is held still too, so the stretch of a heavy atom's bond to one of its light atoms can be several times too low. The layer's copies are spectators, and whatever the equation names is added to them. Every structure has that same count, which stay whole on the slab but are arranged anew, and its energy is taken against the layer alone, as its own search arranged it, which needn't be the lowest way. What is added can squeeze the spectators into the rest of a small cell, which can cost more than on a wide face at this coverage. Only a metal atom that is added, bare or in a complex, may bond to spectators, and not if one of its ligands is their like. Any other bond to one counts as another species, and so as another step. Whether such a layer would form, or last at a process's temperature, isn't tested here.", "the_layer_alone_in_rev-vdW-DF2": {"copies_by_their_bonds": {"H to 1 Rh": 8, "H to 1 Al and 1 Rh": 4}}, "known_errors": ["Against 9 binding energies of H, O and small molecules on Ru, Rh and Ir, derived from measurements, the mean absolute error was 0.33 eV (29% of the mean size) in rev-vdW-DF2, 0.49 (43%) in r²SCAN+rVV10, 0.33 (29%) in optB88-vdW and 0.29 (25%) in RPBE. In rev-vdW-DF2, all of them were too strong. RPBE's error is mostly that of NH₃ and two alkanes, which it binds too weakly or not at all. In rev-vdW-DF2, 7 differences between them of over 0.2 eV (0.61 on average) were 25% off, and 100% had the right sign. So rev-vdW-DF2 missed our pass mark (0.2 eV and 25%, with differences under 50% off and 85% right in sign). Trends between faces are barely tested. No measured case had a halogen, a precursor or a large ligand, or was on Mo or a compound.", "In all 26 whole reactions that were checked against tabulated enthalpies (of metal halides, carbonyls and RuO₄), all four methods put the way from the gaseous precursor to the film too far uphill, by a mean 1.6 to 1.9 eV a molecule (47% to 57% of the mean size). Their spread doesn't show this error, and how it's shared among the steps is unknown.", "That check is of clean faces. Among spectators only two values were checked, water's binding among O on Ru and CO's barrier to burning among O on Rh (with 0.44 of a layer, against the measured 0.5), and the mean absolute error was 0.18 eV (20% of the mean size) in rev-vdW-DF2, 0.33 (37%) in r²SCAN+rVV10, 0.18 (21%) in optB88-vdW and 0.27 (30%) in RPBE. These are too few for a pass.", "A lower arrangement may exist. A fragment that is no step's reactant has seldom had such a start.", "Of 161 random states and tops on covered faces, a search twice as long from another seed found one lower by over 0.1 eV for 29 (18%), by 1.12 eV at most, and only a higher one for 25. It found one for 1 of the 2 that had none.", "In 14 random cases with no spin in the narrower cells, VASP's r²SCAN+rVV10 gave the saddles' heights over their two ends within 0.008 eV of this program's on average (1.0% of their mean size), and 0.04 eV at worst."], "search": "The learned potential PET-MAD relaxed 56 starts, and then 32 changes to the lowest. The starts brought the free molecule down onto the layer or into a hole in it, or took its poses from the clean face, so a lower form may lie behind a barrier. Some were set aside, as a spectator rose out of contact with the slab (3 starts); it broke up (2 starts). Another learned potential relaxed the lowest again. DFT relaxed 5 of the proposed structures.", "reaction": "RhCl(CO)2(g) → RhCl(CO)2*", "its_energy_eV": {"covered": {"rev-vdW-DF2": -3.0, "r²SCAN+rVV10": -3.24, "optB88-vdW": -3.01, "RPBE": -1.66, "range": "1.58 eV, 58% of their mean size (0.24 eV without RPBE)", "signs": "agree"}, "clean": {"rev-vdW-DF2": -3.34, "r²SCAN+rVV10": -3.7, "optB88-vdW": -3.29, "RPBE": -1.86}}, "rise_from_the_clean_face_eV": {"rev-vdW-DF2": 0.34, "r²SCAN+rVV10": 0.46, "optB88-vdW": 0.28, "RPBE": 0.21, "range": "0.25 eV, 78% of their mean size (0.18 eV without RPBE)", "signs": "agree"}, "entrance": "PET-MAD pressed the molecule through the layer onto the slab and lifted it off in several ways, and DFT relaxed only the highest point of the lowest one or two, with the height of its centre held and springs that keep its bonds from stretching far, which can raise it. A point whose layer then moved by over 0.8 Å is passed over, so the easiest way in may be lower. It lay 3.4 Å from the slab, and at -0.33 eV against the free molecule in rev-vdW-DF2. So no clear barrier over the gas was seen, but the potential may hide one further in.", "in_rev-vdW-DF2": {"bonded": "Rh to 1 Al and 2 Rh; C to 1 Rh; Cl to 1 Al; Rh to a spectator's H", "bonded_on_the_clean_face": "Rh to 1 Al and 2 Rh; C to 1 Rh (×2); Cl to 1 Al and 1 Rh", "bonds_to_the_slab_Å": {"Rh1–Al(s)": [2.49], "Rh1–Rh(s)": [2.81, 2.91], "C2–Rh(s)": [2.02], "Cl6–Al(s)": [2.34]}, "own_bonds_Å": {"Rh1–C2": 2.01, "C2–O3": 1.19, "Rh1–C4": 1.9, "C4–O5": 1.15, "Rh1–Cl6": 2.48}, "bader_charge_e": -0.97, "bader_charges_e": {"Rh1": 0.12, "C2": 0.78, "O3": -1.1, "C4": 0.99, "O5": -1.1, "Cl6": -0.66}, "work_function_eV": {"the_layer_alone": 4.74, "with_it": 5.13}, "to_the_nearest_spectators_Å": ["Rh1–H(l) 1.85", "O3–H(l) 2.70", "Cl6–H(l) 2.86"], "structure_Å": "Rh1 0.00 0.00 2.13; C2 -0.17 1.99 1.95; O3 -0.42 2.81 2.77; C4 1.47 0.19 3.31; O5 2.38 0.32 4.00; Cl6 -0.40 -2.39 2.67; Al(s) 1.13 -0.54 -0.02; Rh(s) -1.51 -0.45 -0.20; Rh(s) 0.20 1.93 -0.04; Al(s) -0.58 -2.84 0.37; H(l) -1.71 -0.14 1.45; H(l) -2.22 3.99 1.13; H(l) -0.56 -4.82 1.19"}, "doubts": ["Some of these results are doubtful; see the notes after them."], "notes_on_the_results": {"doubts": ["In rev-vdW-DF2 2 of 5 starts of RhCl(CO)2* on the clean face didn't stay as they were. The lowest of those became Rh(CO)2* + Cl*, 0.73 eV below the given state, which may be short-lived.", "On PET-MAD 31 of 112 starts of RhCl(CO)2* on the clean face broke up, so it may split as it lands. Its state is only the lowest that stayed whole."]}, "run_times": ["a search for a fragment's layers with the learned potential PET-MAD (88 atoms): 1,037 s on 16 vCPUs (AMD EPYC).", "anneals by molecular dynamics, and relaxations with a learned potential, and not DFT (76 atoms): 108 s on one shared H100.", "relaxations with a learned potential, and not DFT, 2 runs (76 to 82 atoms): 1 to 2 s each on one shared H100.", "rev-vdW-DF2 relaxation of a slab in our DFT code, 10 runs (76 to 82 atoms): 35 to 247 s each on 16 vCPUs (AMD EPYC).", "rev-vdW-DF2 single point on a slab in our DFT code, with a search for lower electronic states, 7 runs (76 to 82 atoms): 22 to 308 s each on 16 vCPUs (AMD EPYC).", "a search for a fragment's poses with the learned potential PET-MAD (70 atoms): 886 s on 16 vCPUs (AMD EPYC).", "a search for a fragment's poses among spectators with the learned potential PET-MAD, 2 runs (82 atoms): 637 to 784 s each on 16 vCPUs (AMD EPYC).", "r²SCAN+rVV10 single point on a slab in our DFT code, with a search for lower electronic states, 4 runs (76 to 82 atoms): 96 to 144 s each on 16 vCPUs (AMD EPYC).", "optB88-vdW single point on a slab in our DFT code, with a search for lower electronic states, 4 runs (76 to 82 atoms): 39 to 61 s each on 16 vCPUs (AMD EPYC).", "RPBE single point on a slab in our DFT code, with a search for lower electronic states, 4 runs (76 to 82 atoms): 33 to 43 s each on 16 vCPUs (AMD EPYC).", "rev-vdW-DF2 force constants of an adsorbate by finite differences in our DFT code (82 atoms): 487 s on 16 vCPUs (AMD EPYC).", "rev-vdW-DF2 relaxation with a molecule's height held in our DFT code, with the learned potential PET-MAD choosing the steps, 2 runs (82 atoms): 207 to 212 s each on 16 vCPUs (AMD EPYC)."]}